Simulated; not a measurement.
{"material": "CrCo₂Ga on Ge(001)", "family": "metallic compounds on silicon and germanium", "design": {"semiconductor": "Ge", "face": "(001)", "contact": "CrCo2Ga"}, "name": "CrCo₂Ga on Ge(001)", "semiconductor": "Ge", "semiconductor_face": "(001)", "contact": "CrCo2Ga", "contact_structure": "relaxed from COD 1524165", "contact_space_group": "Fm-3m", "spin": "parallel moments", "terminating_element": null, "segregated_element": null, "method": "Periodic cells of alternating semiconductor and contact, each with two interfaces and its own orientation of the contact, which takes the strain. The learned potential PET-MAD chose each cell's endings and arrangement. Our DFT code then relaxed all but the semiconductor's middle in r²SCAN (PAW, 480 eV). A barrier joins r²SCAN's Fermi level to the bulk's HSE06 band edges through the electrostatic potential in that middle, with spin–orbit coupling in the valence edge. It and the interface energy are means of the cell's two interfaces. The interface energy is against the bulk semiconductor and the strained contact, whose strain energy is the learned potential's, at the chemical potentials given, which are in the middle of any range that is left free, and against the pure element for any added atoms. That with no reservoir has each cell at the potentials that favour it least, of those that the two crystals allow. A relaxation has settled once its forces are under 0.12 eV/Å and the next step promises under 0.03 eV, or once they are under 0.35 eV/Å and two steps have gained under 0.03 eV.", "check_against_measurements": {"summary": "This method failed its comparison with measurements on such contacts. Against published barriers of 12 compound contacts on Si and Ge, half of them sputtered nitrides and most with one reading, it was 0.30 eV off (root mean square). The difference between two contacts was 0.36 eV off, which is worse than the 0.26 eV of predicting none, and had the right sign in only 7 of 18 pairs that differ by 0.2 eV or more. Three of the nitrides, including the worst miss, had an amorphous layer at the interface, which the calculation lacks, but it fails without them too. SiGe and interface energies are unchecked. So these values are this method's, and aren't known to be a real contact's.", "properties": {}}, "notes": ["with one cell, the barrier is that of the arrangement found, and another search could give a different one", "every interface is clean and at 0 K; the search lets the outer 3 to 4 Å of each crystal mix, which for a reactive metal can take up most or all of the contact, as that may be only 11 Å thick", "the search is short and can miss the lowest arrangement, and the barriers have no image lowering or band bending", "the k-mesh is shifted to leave out the zone's centre, so states at a band's very edge aren't sampled; a negative barrier means that the Fermi level lies in the band, and its size is rough", "VASP supplied the band edges' small steps from the k-mesh to the true extrema, and the spin–orbit shift", "the learned potential has no spin; in r²SCAN the moments were set parallel and no other order was tried, though the real crystal may be antiferromagnetic or nonmagnetic"], "caution": "Some of these results are doubtful; see the notes after them.", "electron_barrier_eV": 0.48, "hole_barrier_eV": 0.18, "hse06_band_gap_eV": 0.65, "interface_energy_J_per_m2": 1.28, "interface_energy_with_no_reservoir_J_per_m2": 1.46, "values_are": "means over the cells", "cells_without_a_result": 1, "barrier_standard_error_eV": 0.14, "barrier_standard_error_is": "from the 0.14 eV by which such a contact's cells usually scatter", "chemical_potentials_against_the_elements_eV": {"Ge": 0.0, "Cr": -0.19, "Co": -0.09, "Ga": -0.19}, "cells": [{"contact_face": "(100)", "contact_strains_percent": [0.0, 0.0], "area_angstrom2": 64.4, "formula": "Co48Cr20Ga20Ge64", "electron_barrier_eV": 0.48, "hole_barrier_eV": 0.18, "interface_energy_J_per_m2": 1.28, "k_mesh": [4, 4, 1], "largest_force_eV_per_angstrom": 0.067, "relaxation_settled": true, "thickest_mixed_layer_angstrom": 0.0, "contact_atoms": 88, "contact_atoms_over_3.6_angstrom_from_the_semiconductors": 64, "structure_from_the_learned_potential": {"lattice_angstrom": [[8.027, 0.0, 0.0], [0.0, 8.027, 0.0], [1.993, -0.013, 37.189]], "species": ["Co", "Co", "Co", "Co", "Co", "Co", "Co", "Co", "Ga", "Ga", "Ga", "Ga", "Cr", "Cr", "Cr", "Cr", "Co", "Co", "Co", "Co", "Co", "Co", "Co", "Co", "Ge", "Ge", "Ge", "Ge", "Ge", "Ge", "Ge", "Ge", "Ge", "Ge", "Ge", "Ge", "Ge", "Ge", "Ge", "Ge", "Ge", "Ge", "Ge", "Ge", "Ge", "Ge", "Ge", "Ge", "Ge", "Ge", "Ge", "Ge", "Ge", "Ge", "Ge", "Ge", "Ge", "Ge", "Ge", "Ge", "Ge", "Ge", "Ge", "Ge", "Ge", "Ge", "Ge", "Ge", "Ge", "Ge", "Ge", "Ge", "Ge", "Ge", "Ge", "Ge", "Ge", "Ge", "Ge", "Ge", "Ge", "Ge", "Ge", "Ge", "Ge", "Ge", "Ge", "Ge", "Co", "Co", "Co", "Co", "Co", "Co", "Co", "Co", "Cr", "Cr", "Cr", "Cr", "Ga", "Ga", "Ga", "Ga", "Co", "Co", "Co", "Co", "Co", "Co", "Co", "Co", "Cr", "Cr", "Cr", "Cr", "Ga", "Ga", "Ga", "Ga", "Co", "Co", "Co", "Co", "Co", "Co", "Co", "Co", "Cr", "Cr", "Cr", "Cr", "Ga", "Ga", "Ga", "Ga", "Co", "Co", "Co", "Co", "Co", "Co", "Co", "Co", "Cr", "Cr", "Cr", "Cr", "Ga", "Ga", "Ga", "Ga"], "cartesian_positions_angstrom": [[0.006, 6.017, -13.933], [4.02, 2.007, -13.932], [4.021, 6.02, -13.932], [8.031, 2.009, -13.932], [6.407, 8.028, -13.904], [1.637, 4.015, -13.906], [2.397, 8.029, -13.905], [5.652, 4.014, -13.905], [0.3, 8.024, -12.514], [7.748, 4.011, -12.51], [4.311, 8.025, -12.508], [3.733, 4.012, -12.514], [6.025, 2.007, -12.566], [2.012, 2.006, -12.567], [2.019, 6.022, -12.569], [6.033, 6.022, -12.566], [8.034, 2.005, -11.314], [8.035, 6.019, -11.314], [4.018, 6.016, -11.313], [4.016, 2.01, -11.314], [1.756, 4.015, -11.185], [2.279, 8.029, -11.189], [6.298, 8.029, -11.193], [5.766, 4.015, -11.187], [6.02, 2.007, -9.952], [2.007, 2.007, -9.95], [2.012, 6.024, -9.95], [6.025, 6.025, -9.952], [6.057, 8.03, -8.523], [5.999, 4.015, -8.528], [1.986, 4.016, -8.525], [2.044, 8.03, -8.522], [4.041, 8.03, -7.112], [8.055, 8.031, -7.112], [4.0, 4.017, -7.116], [8.012, 4.017, -7.115], [4.015, 6.023, -5.687], [4.014, 2.011, -5.688], [0.001, 6.023, -5.687], [0.001, 2.011, -5.688], [6.02, 2.007, -4.257], [6.02, 6.02, -4.257], [2.007, 2.007, -4.257], [2.007, 6.02, -4.257], [6.02, 4.013, -2.838], [6.02, 8.027, -2.838], [2.007, 4.013, -2.838], [2.007, 8.027, -2.838], [0.0, 0.0, -1.419], [0.0, 4.013, -1.419], [4.013, 0.0, -1.419], [4.013, 4.013, -1.419], [0.0, 2.007, 0.0], [0.0, 6.02, 0.0], [4.013, 2.007, 0.0], [4.013, 6.02, 0.0], [2.007, 6.02, 1.419], [2.007, 2.007, 1.419], [6.02, 6.02, 1.419], [6.02, 2.007, 1.419], [2.007, 8.027, 2.838], [2.007, 4.013, 2.838], [6.02, 8.027, 2.838], [6.02, 4.013, 2.838], [4.013, 4.013, 4.257], [4.013, 0.0, 4.257], [8.027, 4.013, 4.257], [8.027, 0.0, 4.257], [4.008, 6.019, 5.683], [4.008, 2.007, 5.683], [8.021, 6.019, 5.683], [8.022, 2.007, 5.683], [2.0, 6.016, 7.112], [6.013, 2.004, 7.112], [6.012, 6.018, 7.112], [2.0, 2.002, 7.112], [5.992, 4.01, 8.539], [6.032, -0.004, 8.539], [1.978, 4.008, 8.539], [2.019, 8.021, 8.539], [3.976, 4.005, 9.948], [8.045, 8.018, 9.945], [7.99, 4.007, 9.947], [4.032, 8.019, 9.947], [4.002, 6.01, 11.372], [4.001, 1.995, 11.374], [8.014, 6.011, 11.373], [8.018, 1.995, 11.37], [4.273, 8.014, 12.61], [7.754, 3.999, 12.605], [3.737, 4.002, 12.61], [0.257, 8.017, 12.609], [6.012, 1.987, 12.736], [1.994, 6.01, 12.736], [6.007, 6.001, 12.737], [1.993, 2.002, 12.738], [4.004, 6.007, 13.984], [8.016, 1.995, 13.985], [8.016, 6.008, 13.987], [4.004, 1.994, 13.985], [5.723, 3.994, 13.932], [2.288, 8.017, 13.93], [6.301, 8.007, 13.934], [1.707, 4.006, 13.935], [0.368, 8.018, 15.323], [3.628, 4.004, 15.327], [7.64, 4.0, 15.329], [4.38, 8.016, 15.324], [6.006, 6.0, 15.356], [6.014, 1.989, 15.355], [1.997, 6.013, 15.356], [1.999, 1.998, 15.354], [5.623, 3.999, 16.64], [6.399, 8.011, 16.64], [1.611, 4.004, 16.639], [2.385, 8.017, 16.639], [4.003, 6.011, 16.663], [4.006, 1.994, 16.66], [8.017, 6.01, 16.66], [8.02, 1.993, 16.663], [7.565, 4.002, 17.963], [8.475, 8.017, 17.963], [3.552, 4.003, 17.963], [4.463, 8.017, 17.964], [6.009, 6.004, 17.997], [6.014, 1.994, 17.998], [1.995, 6.005, 17.998], [2.001, 1.995, 17.998], [4.004, 1.992, 19.305], [4.008, 6.008, 19.305], [8.017, 1.992, 19.306], [8.021, 6.009, 19.304], [1.573, 3.998, 19.304], [2.426, 8.011, 19.305], [5.586, 3.998, 19.305], [6.439, 8.011, 19.306], [6.014, 1.995, 20.613], [6.012, 6.005, 20.613], [2.001, 1.993, 20.612], [1.999, 6.004, 20.613], [3.552, 4.001, 20.646], [4.461, 8.016, 20.647], [7.566, 4.001, 20.647], [8.475, 8.015, 20.646], [2.39, 8.014, 21.971], [1.612, 4.002, 21.969], [6.403, 8.015, 21.971], [5.626, 4.002, 21.97], [8.02, 1.994, 21.948], [8.02, 6.009, 21.948], [4.006, 1.994, 21.949], [4.007, 6.008, 21.948]]}, "structure_relaxed_in_r2scan": {"lattice_angstrom": [[8.027, 0.0, 0.0], [0.0, 8.027, 0.0], [2.007, -0.001, 38.045]], "species": ["Co", "Co", "Co", "Co", "Co", "Co", "Co", "Co", "Ga", "Ga", "Ga", "Ga", "Cr", "Cr", "Cr", "Cr", "Co", "Co", "Co", "Co", "Co", "Co", "Co", "Co", "Ge", "Ge", "Ge", "Ge", "Ge", "Ge", "Ge", "Ge", "Ge", "Ge", "Ge", "Ge", "Ge", "Ge", "Ge", "Ge", "Ge", "Ge", "Ge", "Ge", "Ge", "Ge", "Ge", "Ge", "Ge", "Ge", "Ge", "Ge", "Ge", "Ge", "Ge", "Ge", "Ge", "Ge", "Ge", "Ge", "Ge", "Ge", "Ge", "Ge", "Ge", "Ge", "Ge", "Ge", "Ge", "Ge", "Ge", "Ge", "Ge", "Ge", "Ge", "Ge", "Ge", "Ge", "Ge", "Ge", "Ge", "Ge", "Ge", "Ge", "Ge", "Ge", "Ge", "Ge", "Co", "Co", "Co", "Co", "Co", "Co", "Co", "Co", "Cr", "Cr", "Cr", "Cr", "Ga", "Ga", "Ga", "Ga", "Co", "Co", "Co", "Co", "Co", "Co", "Co", "Co", "Cr", "Cr", "Cr", "Cr", "Ga", "Ga", "Ga", "Ga", "Co", "Co", "Co", "Co", "Co", "Co", "Co", "Co", "Cr", "Cr", "Cr", "Cr", "Ga", "Ga", "Ga", "Ga", "Co", "Co", "Co", "Co", "Co", "Co", "Co", "Co", "Cr", "Cr", "Cr", "Cr", "Ga", "Ga", "Ga", "Ga"], "cartesian_positions_angstrom": [[-0.0, 5.988, -14.032], [4.007, 1.974, -14.036], [4.007, 6.047, -14.034], [8.026, 2.034, -14.03], [5.977, 8.025, -14.059], [1.981, 4.012, -14.057], [2.023, 8.025, -14.062], [6.056, 4.012, -14.049], [-0.008, 8.023, -12.694], [8.031, 4.012, -12.517], [4.005, 8.025, -12.519], [4.013, 4.01, -12.693], [6.014, 2.003, -12.657], [2.004, 2.003, -12.658], [2.003, 6.021, -12.657], [6.014, 6.022, -12.656], [8.023, 1.884, -11.253], [8.024, 6.137, -11.251], [4.008, 5.898, -11.251], [4.008, 2.122, -11.249], [2.08, 4.013, -11.184], [1.928, 8.026, -11.181], [6.086, 8.026, -11.178], [5.949, 4.013, -11.185], [6.018, 2.009, -10.001], [1.998, 2.008, -9.998], [2.002, 6.018, -9.998], [6.015, 6.018, -10.001], [6.041, 8.027, -8.531], [5.999, 4.013, -8.528], [2.03, 4.013, -8.527], [1.984, 8.027, -8.529], [4.013, 8.027, -7.138], [8.026, 8.026, -7.099], [4.015, 4.013, -7.097], [8.028, 4.013, -7.137], [4.014, 6.029, -5.686], [4.014, 1.998, -5.686], [-0.0, 6.012, -5.686], [-0.0, 2.014, -5.686], [6.02, 2.007, -4.257], [6.02, 6.02, -4.257], [2.007, 2.007, -4.257], [2.007, 6.02, -4.257], [6.02, 4.013, -2.838], [6.02, 8.027, -2.838], [2.007, 4.013, -2.838], [2.007, 8.027, -2.838], [0.0, 0.0, -1.419], [0.0, 4.013, -1.419], [4.013, 0.0, -1.419], [4.013, 4.013, -1.419], [0.0, 2.007, 0.0], [0.0, 6.02, 0.0], [4.013, 2.007, 0.0], [4.013, 6.02, 0.0], [2.007, 6.02, 1.419], [2.007, 2.007, 1.419], [6.02, 6.02, 1.419], [6.02, 2.007, 1.419], [2.007, 8.027, 2.838], [2.007, 4.013, 2.838], [6.02, 8.027, 2.838], [6.02, 4.013, 2.838], [4.013, 4.013, 4.257], [4.013, 0.0, 4.257], [8.027, 4.013, 4.257], [8.027, 0.0, 4.257], [4.013, 6.02, 5.681], [4.013, 2.007, 5.681], [8.026, 6.02, 5.681], [8.026, 2.007, 5.681], [2.006, 6.029, 7.108], [6.019, 2.015, 7.108], [6.02, 6.011, 7.108], [2.006, 1.998, 7.108], [6.02, 4.013, 8.562], [6.019, -0.0, 8.522], [2.008, 4.013, 8.522], [2.006, 8.026, 8.561], [3.993, 4.013, 9.956], [8.004, 8.026, 9.953], [8.049, 4.013, 9.953], [4.034, 8.026, 9.955], [4.004, 6.02, 11.425], [4.006, 2.006, 11.425], [8.027, 6.019, 11.423], [8.026, 2.007, 11.423], [4.063, 8.026, 12.605], [8.096, 4.013, 12.607], [3.956, 4.013, 12.606], [-0.072, 8.026, 12.602], [6.018, 1.898, 12.67], [2.002, 5.912, 12.676], [6.018, 6.116, 12.67], [2.002, 2.11, 12.676], [4.012, 6.019, 14.075], [8.021, 2.004, 14.077], [8.021, 6.019, 14.077], [4.012, 2.005, 14.075], [6.027, 4.01, 13.952], [1.992, 8.025, 13.953], [6.009, 8.021, 14.091], [2.013, 4.011, 14.098], [0.006, 8.025, 15.474], [4.045, 4.012, 15.473], [8.013, 4.012, 15.472], [3.977, 8.025, 15.471], [6.016, 5.995, 15.454], [6.016, 2.025, 15.453], [2.004, 6.041, 15.452], [2.004, 1.982, 15.452], [6.026, 4.011, 16.893], [6.006, 8.024, 16.883], [2.013, 4.011, 16.884], [1.994, 8.025, 16.893], [4.009, 6.018, 16.888], [4.009, 2.005, 16.888], [8.024, 6.017, 16.889], [8.024, 2.006, 16.889], [8.034, 4.011, 18.31], [8.012, 8.024, 18.308], [4.017, 4.011, 18.308], [4.004, 8.025, 18.309], [6.016, 6.02, 18.305], [6.016, 2.0, 18.304], [2.004, 6.015, 18.306], [2.005, 2.007, 18.306], [4.012, 2.004, 19.73], [4.011, 6.019, 19.73], [8.022, 2.003, 19.73], [8.022, 6.019, 19.73], [2.013, 4.011, 19.73], [1.994, 8.024, 19.725], [6.024, 4.01, 19.724], [6.01, 8.024, 19.732], [6.02, 2.008, 21.153], [6.02, 6.013, 21.152], [2.002, 2.001, 21.149], [2.002, 6.021, 21.149], [4.022, 4.011, 21.145], [3.999, 8.024, 21.147], [8.029, 4.011, 21.145], [8.019, 8.025, 21.152], [1.995, 8.024, 22.579], [2.007, 4.011, 22.563], [6.008, 8.024, 22.561], [6.023, 4.011, 22.58], [8.026, 2.009, 22.575], [8.026, 6.014, 22.575], [4.008, 2.007, 22.568], [4.009, 6.015, 22.569]]}}], "notes_on_the_results": {"known_limit": "In the comparison with measurements, six of the seven contacts on Ge whose electron barriers were calculated under 0.35 eV measure 0.49 to 0.60 eV. So a low calculated electron barrier on Ge, or a high one for holes, is probably not a real contact's. ", "notes": ["the search could add or remove atoms at the chemical potentials given, as if from a reservoir, and the interface energy includes what that gained; had the two crystals been their only source, with pure elements left over, the same cells would give 1.46 J/m², or less if those elements reacted in turn"]}, "run_times": ["structure search with the learned potential PET-MAD, 2 runs (152 to 191 atoms): 828 to 1,048 s each on 16 vCPUs (AMD EPYC).", "r²SCAN relaxation in our DFT code (152 atoms): 2,315 s on 16 vCPUs (AMD EPYC).", "r²SCAN single point in our DFT code (152 atoms): 2,805 s on 60 vCPUs (AMD EPYC).", "a step, with no result: 10,039 s on 60 vCPUs (AMD EPYC)."]}